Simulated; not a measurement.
{"formula": "Gd2Ir2Cu", "space_group": "Immm", "property": "relaxed structure and formation energy", "method": {"name": "r²SCAN", "program": "dft", "known_error": "On alloys and other crystals with few anions or none in our tests, it missed measured formation enthalpies by 0.05 eV per atom and volumes by 1.5% on average. Its competing phases and elements may have used any of our builds. Put on one zero, their energies agreed within 0.13 meV per atom in nine of ten, but about one magnetic run in fifty ended in another state."}, "notes": ["A learned potential took the relaxation's first steps, and DFT finished it. No distortion of lower symmetry was looked for, except any that an order of spins or orbitals brings, so the crystal may be unstable against one.", "The values with spin–orbit coupling rest on a further run, with no atom moved and the spins started along c. All the others leave it out.", "The hull is built from a list of measured and predicted phases of these elements, in the same method. Most of those were relaxed by a learned potential and then loosely by DFT, which in a few left the potential's cell as it was.", "In our tests the cohesive energies of 22 transition metals missed by 0.4 eV per atom on average, and a compound carries its elements' errors in proportion.", "The states at the Fermi level are averaged over about 0.1 eV.", "The formation energy is relative to ferromagnetic hcp Gd, fcc Ir and fcc Cu.", "Our list of phases has no other structure of this formula, so none was compared.", "r²SCAN can choose the wrong magnetic order in a metal."], "values": {"formation_energy_eV_per_atom": -0.658, "energy_above_hull_meV_per_atom": 0, "cohesive_energy_eV_per_atom": 5.9, "band_gap_eV": 0.0, "states_at_fermi_level_per_eV_per_atom": 0.54, "unenhanced_sommerfeld_coefficient_mJ_per_K2_per_mol_of_atoms": 1.28, "density_g_per_cm3": 12.82, "volume_Å3_per_atom": 19.76, "magnetic_order": "ferromagnetic", "kind_of_order_is_decided_in_this_method": true, "net_moment_μB_per_formula_unit": 14.38, "formation_energy_with_spin_orbit_eV_per_atom": -0.649, "band_gap_with_spin_orbit_eV": 0.0, "states_at_fermi_level_with_spin_orbit_per_eV_per_atom": 0.62, "dimensions_of_bonding": 3, "is_polar": false, "nearest_neighbours_Å": {"Ir–Cu": 2.59, "Gd–Ir": 2.88}, "neighbours": {"Gd": "6 Ir (2 at 2.88 and 4 at 3.00 Å), 4 Cu (2 at 3.23 and 2 at 3.31 Å) and 5 Gd (1 at 3.35 and 4 at 3.62 Å)", "Ir": "2 Cu at 2.59 Å, 2 Ir at 2.67 and 3.02 Å and 6 Gd (2 at 2.88 and 4 at 3.00 Å)", "Cu": "4 Ir at 2.59 Å and 8 Gd (4 at 3.23 and 4 at 3.31 Å) [distorted icosahedron]"}, "lowest_mixture_of_other_formulas": [{"formula": "GdIrCu", "space_group": "Imma", "share_of_atoms": 0.6, "formation_energy_eV_per_atom": -0.56, "structure_is_by_analogy": true}, {"formula": "Gd5Ir3", "space_group": "P4/ncc", "share_of_atoms": 0.229, "formation_energy_eV_per_atom": -0.761, "structure_is_by_analogy": true}, {"formula": "GdIr2", "space_group": "Fd-3m", "share_of_atoms": 0.171, "formation_energy_eV_per_atom": -0.828}], "energy_above_that_mixture_meV_per_atom": -6}, "structure": {"cell": {"a": 4.199, "b": 5.697, "c": 8.258}, "sites": [["Gd", "4i", 0, 0, 0.2969], ["Ir", "4g", 0, 0.2654, 0], ["Cu", "2b", 0, 0.5, 0.5]], "relaxed_in": "r²SCAN", "before_relaxation": {"source": "a guess, made by putting other elements into another crystal's structure, and relaxing or resizing it with learned potentials", "space_group": "Immm", "cell": {"a": 4.205, "b": 5.701, "c": 8.245}, "sites": [["Gd", "4i", 0, 0, 0.2972], ["Ir", "4g", 0, 0.2647, 0], ["Cu", "2b", 0, 0.5, 0.5]]}}, "notes_on_the_results": {"notes": ["The relaxed crystal is itself among the listed phases, one built by analogy with a form of Tb₂Ir₂Cu."]}, "run_times": {"relaxation_and_ground_state": ["The learned potential PET-OMat, first guess at the structure, which DFT may not use (5 atoms): 12 s on 4 vCPUs (AMD EPYC).", "r²SCAN single point, 8 runs (spin-polarised): from 8 s (5 atoms, 96 k-points) to 44 s (5 atoms, 1,152 k-points) on 4 vCPUs, summing to 3.6 min.", "r²SCAN single point, 9 runs (spin-polarised): from 7 s (10 atoms, 180 k-points, light settings) to 2.3 min (20 atoms, 288 k-points) on 16 vCPUs, summing to 5.3 min.", "r²SCAN relaxation, 2 runs (576 k-points, spin-polarised): 23 s (5 atoms, 8 steps) and 73 s (10 atoms, 4 steps) on 16 vCPUs (Intel Xeon).", "r²SCAN single point with band energies (5 atoms, 1,152 k-points, bands at 331 k-points, spin-polarised): 24 s on 16 vCPUs (Intel Xeon).", "r²SCAN single point with density of states (5 atoms, 256 k-points, 2,048-point k-mesh for the density of states, spin-polarised): 19 s on 16 vCPUs (Intel Xeon).", "r²SCAN+SOC single point with density of states (5 atoms, 256 k-points, 2,048-point k-mesh for the density of states): 45 s on 16 vCPUs (Intel Xeon).", "Together these used 2.5 vCPU-hours."]}}